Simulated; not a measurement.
{"formula": "Sr(N3)2", "space_group": "Fddd", "property": "spin–orbit splittings at the band edges", "method": {"name": "r²SCAN with spin–orbit coupling", "program": "dft", "known_error": "In our tests on 11 semiconductors with no atom heavier than tellurium, r²SCAN's split-off energies were typically 5% under the measured ones (in Carrier and Wei, arXiv:cond-mat/0403409), while its gaps are usually too narrow, and its spin splittings have had only one test against measurement (Sakano et al., arXiv:1205.3005)."}, "notes": ["The bands, and so the gap, were made self-consistent with spin–orbit coupling, with no atom moved.", "The crystal has an inversion, which with time reversal keeps every level twofold, so no band's spins are split.", "Coordinates of k are in the reciprocal axes of the conventional cell.", "The remaining notes are on the crystal's structure and ground state.", "r²SCAN makes azides too stable beside N₂. So an azide can seem stable though the real one would release energy by giving off N₂.", "The gap in r²SCAN is typically 20 to 30% too narrow, by our tests."], "structure": {"origin_choice": 2, "cell": {"a": 6.108, "b": 11.575, "c": 11.809}, "sites": [["Sr", "8a", 0.125, 0.125, 0.125], ["N", "16g", 0.125, 0.125, 0.5003], ["N", "32h", 0.0201, 0.3088, 0.9984]], "relaxed_in": "r²SCAN", "starting_structure": "a measured one from the Crystallography Open Database"}, "values": {"r²SCAN_gap_without_the_coupling_eV": 4.12, "r²SCAN_gap_with_the_coupling_eV": 4.12, "valence_top_at": "zone-boundary point k = (0.5, 0.5, 0.5)", "conduction_bottom_at": "Γ", "valence_spin_splitting_meV": 0, "valence_spin_splitting_coefficient_α_eV_Å": 0, "conduction_spin_splitting_meV": 0, "conduction_spin_splitting_coefficient_α_eV_Å": 0}, "ground_state": {"method": "r²SCAN", "program": "dft", "energy_above_hull_meV_per_atom": 60, "magnetic_order": "none"}, "notes_on_the_results": {"notes": ["Without the coupling, neither edge is a threefold level that lies clear of the other bands, so no split-off energy is given."]}, "run_times": {"this_property": ["r²SCAN+SOC single point with band energies (14 atoms, 45 k-points, with a search for the band edges): 93 s on 16 vCPUs (AMD EPYC)."]}}